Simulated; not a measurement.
{"formula": "PrCrTeO6", "space_group": "P-31c", "property": "Bader charges", "method": {"name": "r²SCAN+U (U = 1 eV on Cr), with Bader's analysis of the density", "program": "our DFT code", "known_error": "In our tests on ten compounds of lanthanides with 4f in the core, our DFT code's charge on the lanthanide was 0.03 to 0.08 e higher than VASP's, and no other element's differed by more."}, "notes": ["A Bader charge is not an oxidation state: in a salt it's usually smaller, and in an alloy it also counts how the atoms share the space.", "Our own script averages the atoms' charges, and gives any maximum of the density on a bond between two like atoms of a non-metal or metalloid to those atoms.", "The values leave out spin–orbit coupling.", "The remaining notes are on the crystal's structure and ground state.", "Pr is calculated as trivalent, with its 4f electrons held in the core, so their moment and levels are left out. Its PAW file is pslibrary's, regenerated with an added f projector that was set by agreement with VASP.", "Pr's filled 4f level can really lie above the anions' bands, and narrow the gap greatly.", "In our tests on oxides, the gap in r²SCAN with a U missed measured ones by 0.5 eV on average, and was about as often too wide as too narrow.", "The ground state's values with spin–orbit coupling are our DFT code's without it, plus the changes that VASP finds in r²SCAN+U, since our DFT code can't add it with our PAW files that hold 4f electrons in the core.", "r²SCAN+U can choose the wrong magnetic order, or give one to a crystal that really has none."], "structure": {"cell": {"a": 5.167, "c": 10.298}, "sites": [["Pr", "2b", 0, 0, 0], ["Cr", "2c", "1/3", "2/3", 0.25], ["Te", "2d", "2/3", "1/3", 0.25], ["O", "12i", 0.0089, 0.3747, 0.6452]], "relaxed_in": "r²SCAN+U (U = 1 eV on Cr)", "starting_structure": "a calculated one from the Materials Project"}, "values": {"mean_charges_e": {"Pr": 2.38, "Cr": 1.89, "Te": 3.43, "O": -1.28}, "mean_basin_volumes_Å3": {"Pr": 17.9, "Cr": 7.7, "Te": 8.4, "O": 14.2}}, "ground_state": {"method": "r²SCAN+U", "program": "our DFT code", "energy_above_hull_meV_per_atom": 0, "magnetic_order_without_4f_moments": "antiferromagnetic"}, "run_times": {"this_property": ["Our DFT code, r²SCAN+U single point with Bader charges (36 atoms, 128 k-points, spin-polarised): 63 s on 16 vCPUs (AMD EPYC)."]}}